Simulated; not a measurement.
{"formula": "Sc2SnTe", "space_group": "I4_1/amd", "property": "electric field gradients and quadrupole couplings", "method": {"name": "r²SCAN+rVV10", "program": "dft", "known_error": "In our tests on 74 crystals, 83 quadrupole couplings of various elements lay typically 10% from the measured ones, and within 25% four times in five, though small ones can be far off."}, "notes": ["The gradients are for atoms at rest. Vzz is the tensor's principal value of largest size. A coupling is the size of eQVzz/h, for the isotope's tabulated quadrupole moment Q (Stone, IAEA, INDC(NDS)-0833, 2021).", "Spin–orbit coupling is left out, which can move the gradients at and beside Sn and Te. In our tests it moved some heavy elements' by next to nothing, and Bi's in Bi₂Se₃ by over half."], "caution": "Some of these results are doubtful; see the notes after them.", "structure": {"origin_choice": 2, "cell": {"a": 5.866, "c": 11.772}, "sites": [["Sc", "8e", 0, 0.25, 0.1204], ["Sn", "4a", 0, 0.75, 0.125], ["Te", "4b", 0, 0.25, 0.375]], "relaxed_in": "r²SCAN+rVV10", "starting_structure": "a calculated one from the Alexandria database"}, "values": {"sites": {"Sc": {"Vzz_1e21_V_per_m2": -2.03, "asymmetry": 0.94, "Vzz_axis": "at right angles to c (towards a neighbouring Sn)", "isotope": "45Sc", "quadrupole_coupling_size_MHz": 10.8, "highest_NQR_line_MHz": 2.09}, "Sn": {"Vzz_1e21_V_per_m2": -1.88, "asymmetry": 0.0}, "Te": {"Vzz_1e21_V_per_m2": 2.4, "asymmetry": 0.0}}}, "ground_state": {"method": "r²SCAN+rVV10", "program": "dft", "energy_above_hull_meV_per_atom": 36, "magnetic_order": "none"}, "notes_on_the_results": {"notes": ["At Sn and Te, a coarser mesh of k-points may change the gradient by up to a quarter, or by 0.04 × 10²¹ V/m² where it is small.", "Where the asymmetry is near 1, Vzz's sign and axis say little."]}, "run_times": {"this_property": ["r²SCAN+rVV10 single point with electric field gradients, 2 runs (8 atoms): 9 s (972 k-points) and 12 s (2,025 k-points) on 16 vCPUs (AMD EPYC)."]}}